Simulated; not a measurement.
{"formula": "Hf3CoNi2", "space_group": "P4/mmm", "property": "plasma frequency and Fermi velocity", "method": {"name": "r²SCAN", "program": "The DFT code and BoltzTraP2 26.3.1", "known_error": "In our tests on 28 metals, its plasma frequencies missed the measured ones by 13% in the median and were mostly too high, most of all in the magnets Fe and FeSn, at 1.7 and 2.6 times the measured."}, "notes": ["BoltzTraP2 interpolated the bands from 216 irreducible k-points. The sums over the Fermi surface are at 300 K, without spin–orbit coupling. The plasma frequency is Drude's, unscreened. All electrons are taken to have one mean free path λ, which isn't calculated. Correlations that make electrons heavier are left out.", "These are the figures of the magnetic order that is given, and can change much with that order.", "The remaining notes are on the crystal's structure and ground state.", "r²SCAN puts the magnetic metals Cr, Fe and Co too low in energy beside many of their compounds, so one that has been made can seem unstable, most of all where that element is among its competing phases.", "r²SCAN can give a metal moments that are too large, or that the real one lacks, and can choose the wrong order."], "values": {"plasma_frequency_eV": 4.74, "rms_fermi_velocity_1e5_m_per_s": 4.66, "resistivity_times_mean_free_path_1e-16_ohm_m2": 10.6, "lowest_plasma_frequency_eV": 3.77, "highest_plasma_frequency_eV": 5.16, "resistivity_times_mean_free_path_along_best_axis_1e-16_ohm_m2": 9.09, "resistivity_times_mean_free_path_along_worst_axis_1e-16_ohm_m2": 15.9, "spin_polarisation_of_current_percent": 31}, "structure": {"cell": {"a": 3.15, "c": 9.563}, "sites": [["Hf", "1a", 0, 0, 0], ["Hf", "2g", 0, 0, 0.3337], ["Co", "1d", 0.5, 0.5, 0.5], ["Ni", "2h", 0.5, 0.5, 0.1695]], "relaxed_in": "r²SCAN", "starting_structure": "a calculated one from the Alexandria database"}, "ground_state": {"method": "r²SCAN", "program": "dft", "energy_above_hull_meV_per_atom": 82, "magnetic_order": "ferromagnetic"}, "notes_on_the_results": {"notes": ["The plasma frequency is 5.16 eV in the ab plane and 3.77 along c, with a root mean square of 4.74.", "The resistivity times λ is 9.09 × 10⁻¹⁶ Ω m² in the ab plane and 15.9 along c, with a harmonic mean of 10.6.", "The mean plasma frequency is 3.84 eV for the majority spin and 2.79 eV for the minority spin, which add in squares. In these sums the two spins have 0.38 and 0.25 states per eV and atom, with root-mean-square velocities of 4.85 and 4.35 × 10⁵ m/s. With one relaxation time, the current's spin polarisation is 31%, in favour of the majority spin."]}, "run_times": {"this_property": ["r²SCAN single point with band energies (6 atoms, 968 k-points, bands at 90 k-points, spin-polarised): 20 s on 4 vCPUs (AMD EPYC).", "r²SCAN single point with band energies, 2 runs (6 atoms, 968 k-points, spin-polarised): 15 s (bands at 216 k-points) and 18 s (bands at 320 k-points) on 16 vCPUs (AMD EPYC).", "BoltzTraP2, band interpolation and Boltzmann transport, 2 runs (6 atoms, 11 bands): 7 s (90 irreducible k-points) and 8 s (216 irreducible k-points) on 4 vCPUs (AMD EPYC).", "Together these used 11 vCPU-minutes."]}}